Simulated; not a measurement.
{"formula": "Nb5Mo4Zn", "space_group": "P4/mmm", "property": "electric field gradients and quadrupole couplings", "method": {"name": "r²SCAN", "program": "dft", "known_error": "In our tests on 74 crystals, 83 quadrupole couplings of various elements lay typically 10% from the measured ones, and within 25% four times in five, though small ones can be far off."}, "caution": "Some of these results are doubtful; see the notes after them.", "values": {"sites": null}, "structure": {"cell": {"a": 3.248, "c": 15.694}, "sites": [["Nb", "1a", 0, 0, 0], ["Nb", "2g", 0, 0, 0.2037], ["Nb", "2g", 0, 0, 0.4026], ["Mo", "2h", 0.5, 0.5, 0.1018], ["Mo", "2h", 0.5, 0.5, 0.3067], ["Zn", "1d", 0.5, 0.5, 0.5]], "relaxed_in": "r²SCAN", "starting_structure": "a calculated one from the Alexandria database"}, "ground_state": {"method": "r²SCAN", "program": "dft", "energy_above_hull_meV_per_atom": 35, "magnetic_order": "none"}, "notes_on_the_results": {"notes": ["The gradients are for atoms at rest. Vzz is the tensor's principal value of largest size, in 10²¹ V/m², and η its asymmetry. C_Q is the size of eQVzz/h, for ⁹³Nb, which has spin 9/2 and Q = −320 mb (Stone, IAEA, INDC(NDS)-0833, 2021). A site's number counts its element's sites in the structure's order. None is given as a value, since a gradient at Nb didn't settle.", "The gradient at Nb1 didn't settle, since its Vzz of about −0.21 changes by 0.16 on a coarser mesh of k-points.", "At Nb2, Vzz = +0.010 along c (towards a neighbouring Nb) and η = 0, so ⁹³Nb has C_Q = 0.075 MHz and its highest NQR line at 0.012 MHz. A coarser mesh of k-points changes it by 205%.", "At Nb3, Vzz = +2.50 along c (towards a neighbouring Nb) and η = 0, so ⁹³Nb has C_Q = 19.3 MHz and its highest NQR line at 3.22 MHz.", "By Löwdin's projections, Nb2's d orbitals hold 4.24 electrons, and dxy + dx²−y² − (dxz + dyz)/2 − dz² is −0.01, with z along the axis of Vzz; Nb3's d orbitals hold 4.50 electrons, and dxy + dx²−y² − (dxz + dyz)/2 − dz² is 0.00, with z along the axis of Vzz. These counts move charge from anions to cations, so they compare only between sites with like neighbours, and to about 0.03 electron. A positive imbalance makes Vzz more positive, but uneven p orbitals, which aren't counted, often outweigh it.", "Vzz at other sites: Mo1 −1.19, Mo2 +0.75, Zn −0.62.", "At another element's site that isn't called unsure, a coarser mesh of k-points may change the gradient by up to a quarter, or by 0.04 × 10²¹ V/m² where it is small."]}, "run_times": {"this_property": ["r²SCAN single point with electric field gradients, 2 runs (10 atoms): 11 s (1,176 k-points) and 19 s (2,400 k-points) on 16 vCPUs (AMD EPYC).", "r²SCAN single point (10 atoms, 512 k-points): 28 s on 4 vCPUs (AMD EPYC).", "Together these used 9.9 vCPU-minutes."]}}